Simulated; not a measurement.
{"formula": "Sc2MoRu5B2", "space_group": "P4/mbm", "property": "electric field gradients and quadrupole couplings", "method": {"name": "r²SCAN", "program": "dft", "known_error": "In our tests on 74 crystals, 83 quadrupole couplings of various elements lay typically 10% from the measured ones, and within 25% four times in five, though small ones can be far off."}, "notes": ["The gradients are for atoms at rest. Vzz is the tensor's principal value of largest size. A coupling is the size of eQVzz/h, for the isotope's tabulated quadrupole moment Q (Stone, IAEA, INDC(NDS)-0833, 2021). A site's number counts its element's sites in the structure's order."], "caution": "Some of these results are doubtful; see the notes after them.", "values": {"sites": {"Sc": {"Vzz_1e21_V_per_m2": 2.04, "asymmetry": 0.89, "isotope": "45Sc", "quadrupole_coupling_size_MHz": 10.8, "highest_NQR_line_MHz": 2.13}, "Mo": {"Vzz_1e21_V_per_m2": -3.56, "asymmetry": 0.0, "isotope": "95Mo", "quadrupole_coupling_size_MHz": 1.9, "highest_NQR_line_MHz": 0.569}, "Ru1": {"Vzz_1e21_V_per_m2": -7.19, "asymmetry": 0.41, "isotope": "101Ru", "quadrupole_coupling_size_MHz": 79.9, "highest_NQR_line_MHz": 23.3}, "Ru2": {"Vzz_1e21_V_per_m2": -3.14, "asymmetry": 0.83, "isotope": "101Ru", "quadrupole_coupling_size_MHz": 34.9, "highest_NQR_line_MHz": 9.49}, "B": {"Vzz_1e21_V_per_m2": 0.06, "asymmetry": 0.36, "Vzz_axis": "at right angles to c", "isotope": "11B", "quadrupole_coupling_size_MHz": 0.055, "highest_NQR_line_MHz": 0.028}}}, "structure": {"cell": {"a": 9.384, "c": 3.028}, "sites": [["Sc", "4g", 0.1743, 0.6743, 0], ["Mo", "2a", 0, 0, 0], ["Ru", "2c", 0, 0.5, 0.5], ["Ru", "8j", 0.0713, 0.2147, 0.5], ["B", "4g", 0.3791, 0.8791, 0]], "relaxed_in": "r²SCAN", "starting_structure": "a calculated one from the Alexandria database"}, "ground_state": {"method": "r²SCAN", "program": "dft", "energy_above_hull_meV_per_atom": 0, "magnetic_order": "none"}, "notes_on_the_results": {"notes": ["At B, a coarser mesh of k-points changes the gradient by 11%.", "By Löwdin's projections, B's p orbital along the axis of Vzz holds 0.88 electrons, and the two across it 0.86 each on average. These counts move charge from anions to cations, so they compare only between sites with like neighbours, and to about 0.03 electron. In our tests an imbalance of under 0.2 electron followed the gradient poorly.", "At Sc, Mo, Ru1 and Ru2, a coarser mesh of k-points may change the gradient by up to a quarter, or by 0.04 × 10²¹ V/m² where it is small.", "Where the asymmetry is near 1, Vzz's sign and axis say little."]}, "run_times": {"this_property": ["r²SCAN single point with electric field gradients, 2 runs (20 atoms): 14 s (324 k-points) and 18 s (700 k-points) on 16 vCPUs (AMD EPYC).", "r²SCAN single point (20 atoms, 324 k-points): 21 s on 16 vCPUs (Intel Xeon).", "Together these used 14 vCPU-minutes."]}}